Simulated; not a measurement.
{"formula": "Zr5Sn3Se", "space_group": "P6_3/mcm", "property": "plasma frequency and Fermi velocity", "method": {"name": "r²SCAN", "program": "The DFT code and BoltzTraP2 26.3.1", "known_error": "In our tests on 28 metals, its plasma frequencies missed the measured ones by 13% in the median and were mostly too high, most of all in the magnets Fe and FeSn, at 1.7 and 2.6 times the measured."}, "notes": ["BoltzTraP2 interpolated the bands from 768 irreducible k-points. The sums over the Fermi surface are at 300 K, without spin–orbit coupling. The plasma frequency is Drude's, unscreened. All electrons are taken to have one mean free path λ, which isn't calculated. Correlations that make electrons heavier are left out."], "structure": {"cell": {"a": 8.62, "c": 6.056}, "sites": [["Zr", "4d", "1/3", "2/3", 0], ["Zr", "6g", 0.2626, 0, 0.25], ["Sn", "6g", 0.6038, 0, 0.25], ["Se", "2b", 0, 0, 0]], "relaxed_in": "r²SCAN", "starting_structure": "a calculated one from the Materials Project"}, "values": {"plasma_frequency_eV": 2.34, "rms_fermi_velocity_1e5_m_per_s": 3.46, "resistivity_times_mean_free_path_1e-16_ohm_m2": 34.5, "lowest_plasma_frequency_eV": 1.99, "highest_plasma_frequency_eV": 2.93, "resistivity_times_mean_free_path_along_best_axis_1e-16_ohm_m2": 22.7, "resistivity_times_mean_free_path_along_worst_axis_1e-16_ohm_m2": 46.8}, "ground_state": {"method": "r²SCAN", "program": "dft", "energy_above_hull_meV_per_atom": 0, "magnetic_order": "none"}, "notes_on_the_results": {"notes": ["The plasma frequency is 1.99 eV in the ab plane and 2.93 along c, with a root mean square of 2.34. On their own k-mesh, these sums have 0.38 states per eV and atom at the Fermi level.", "The resistivity times λ is 46.8 × 10⁻¹⁶ Ω m² in the ab plane and 22.7 along c, with a harmonic mean of 34.5."]}, "run_times": {"this_property": ["r²SCAN single point with band energies, 9 runs (18 atoms, 175 k-points): from 11 s (bands at 35 k-points) to 77 s (bands at 768 k-points) on 16 vCPUs (AMD EPYC), summing to 5.5 min.", "BoltzTraP2, band interpolation and Boltzmann transport, 5 runs (18 atoms, 9 bands): from 3 s (35 irreducible k-points) to 8 s (768 irreducible k-points) on 4 vCPUs (Intel Xeon), summing to 20 s.", "Together these used 89 vCPU-minutes."]}}